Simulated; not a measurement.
{"series": "The Si vacancy on HfSi2 (C49)", "what_changes": "the face", "about": "These values are gathered from the members' own records, and the series may have further members that aren't given here. A pair of members is compared in the methods that have both. The methods disagree on it if two put it in opposite orders, each by more than any stated margin, and it's otherwise too close to tell if one is within that margin. Signs are counted likewise. A percentage is null where the mean size is within the margin. Agreement between methods doesn't show that they're right.", "quantities": [{"quantity": "its migration barrier in the easiest direction, in eV", "methods_and_checks": ["Plane-wave DFT, on the structures of each member's meta-GGA, which began from a learned potential's search. PBEsol and RPBE are single points. A migration barrier is the highest saddle of the lowest route found on which the defect advances without end, over the lowest form that has the same atoms, which needn't lie on that route. The faces are bare and relaxed, and are ideal cuts unless a note says otherwise. A plane's energy here is the mean of an ideal cut's two sides, so a single face of another plane can be lower. This method missed its lab check. The main method differed from 11 measured barriers of a metal's own adatom, on faces of Al, Cu, Ir, Rh and W, by 22% on average (9 too high), and gave no value for 1 more. Our limit for passing is 20%. Vacancies, formation energies and compounds' faces are unchecked."], "members": [{"member": "(001)", "note": "Its cell has 90 sites. From the route's own lowest form its barrier is 0.61 eV in r²SCAN. In r²SCAN the Si adatom on (001) forms for under 0.15 eV, so in equilibrium this face wouldn't stay as it was cut.", "r²SCAN": 1.04, "PBEsol": 1.01, "RPBE": 0.93}, {"member": "(021)", "note": "Its cell has 90 sites. From the route's own lowest form its barrier is 0.76 eV in r²SCAN. We chose this cut among ideal ones. In r²SCAN the Si adatom on (021) forms for under 0.15 eV, so in equilibrium this face wouldn't stay as it was cut.", "r²SCAN": 1.02, "PBEsol": 1.09, "RPBE": 0.94}, {"member": "(021), in a rearranged cut"}]}, {"quantity": "its activation energy in the easiest direction, with its effective formation from the bulk at the exact composition, in eV", "methods_and_checks": ["Plane-wave DFT, on the structures of each member's meta-GGA, which began from a learned potential's search. PBEsol and RPBE are single points. A migration barrier is the highest saddle of the lowest route found on which the defect advances without end, over the lowest form that has the same atoms, which needn't lie on that route. The faces are bare and relaxed, and are ideal cuts unless a note says otherwise. A plane's energy here is the mean of an ideal cut's two sides, so a single face of another plane can be lower. This method missed its lab check. The main method differed from 11 measured barriers of a metal's own adatom, on faces of Al, Cu, Ir, Rh and W, by 22% on average (9 too high), and gave no value for 1 more. Our limit for passing is 20%. Vacancies, formation energies and compounds' faces are unchecked."], "members": [{"member": "(001)", "note": "Its cell has 90 sites. From the route's own lowest form its barrier is 0.61 eV in r²SCAN. In r²SCAN the Si adatom on (001) forms for under 0.15 eV, so in equilibrium this face wouldn't stay as it was cut.", "r²SCAN": 2.02, "PBEsol": 2.06, "RPBE": 1.84}, {"member": "(021)", "note": "Its cell has 90 sites. From the route's own lowest form its barrier is 0.76 eV in r²SCAN. We chose this cut among ideal ones. In r²SCAN the Si adatom on (021) forms for under 0.15 eV, so in equilibrium this face wouldn't stay as it was cut.", "r²SCAN": 1.56, "PBEsol": 1.67, "RPBE": 1.45}, {"member": "(021), in a rearranged cut"}]}]}